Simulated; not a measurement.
{"formula": "SrCaNF", "space_group": "R3m", "property": "point defect", "of": {"defect": "C on N's site"}, "method": {"name": "r²SCAN supercell at one k-point, searched from several starting structures in PBEsol, relaxed in VASP, given its energies by single points in our DFT code, corrected for its size, and set against HSE06's band edges", "program": "VASP 6.6.1 for the supercells' structures, with our DFT code for their energies, our DFT code for the band edges and the permittivity, and pydefect 0.10.1 for the correction", "known_error": "Twenty-four acceptors' levels were 0.26 eV from measured ones on average, and mostly too deep; formation energies were 0.5 eV off for Schottky and Frenkel pairs, nearly all in halides, and a like calculation of neutral oxygen vacancies was 0.8 eV off. All those tests but the oxygen vacancies' had VASP's energies for the supercells, and not our DFT code's. The cells weren't relaxed again in our DFT code, which would usually change the energies only slightly. A capture's relaxation and emission peak are more sensitive to that."}, "notes": ["Charges from +3 to −1 were calculated, in a supercell of 48 atoms whose images lie 9.6 Å apart. There, at one mean-value k-point, away from Γ, VASP relaxed 15 defect structures with PBEsol, and then, with r²SCAN, the best at each charge that the defect held. A relaxation stops, often at its first step in the second functional, once it is predicted to gain under 4 meV more in the first or 8 meV in the second, and that gain is counted. One that runs out of steps may have up to 50 meV left. The size correction (after Kumagai and Oba) uses a static permittivity of 12 to 22 by axis.", "F₂ and N₂ are taken as no richer than at 1000 K and 1 bar, and all else is at 0 K.", "Each charge's spin was chosen at a k-point that splits degenerate levels, and in PBEsol unless another came close there, so a higher one may be the true one. Only the nearest neighbours are listed, so longer bonds may be left out. HSE06 often makes so wide a gap too narrow, by a few tenths of an eV or, in the widest, by over 2 eV, so levels may lie further from one edge or both than is given, and one just inside the true gap may be missed. The edges' error also passes into the formation energies of charged states, and of those with a shallow or localised carrier.", "The remaining notes are on the crystal's structure and ground state.", "The gap in r²SCAN is typically 20 to 30% too narrow, by our tests."], "structure": {"cell": {"a": 3.644, "c": 17.791}, "sites": [["Sr", "3a", 0, 0, 0], ["Ca", "3a", 0, 0, 0.4805], ["N", "3a", 0, 0, 0.7462], ["F", "3a", 0, 0, 0.2378]], "relaxed_in": "r²SCAN", "starting_structure": "a calculated one from the Open Quantum Materials Database"}, "values": {"host_band_gap_eV": 2.85, "stable_charges": [1, 0, -1], "further_charges_may_be_stable": true, "transition_levels": [{"charges": "+1/0", "above_valence_band_eV": 1.23, "below_conduction_band_eV": 1.62}, {"charges": "0/-1", "above_valence_band_eV": 1.99, "below_conduction_band_eV": 0.86}], "formation_energy_with_fermi_level_at_valence_band_top_eV": {"+1": null, "0": 2.96, "-1": 4.95}, "formation_energy_with_fermi_level_in_mid_gap_eV": 2.96, "growth_for_these_energies": {"favours_the_defect": "most", "chemical_potentials_from_elements_at_0_K_eV": {"C": -0.56, "N": -1.56}, "in_equilibrium_with": ["the phases into which the crystal would decompose, in its place", "solid Sr₂NF (structure by analogy)", "solid SrF₂ from the Materials Project", "solid Sr₂N from the Materials Project", "solid SrCN₂ from the Materials Project"]}, "unpaired_electrons": {"+1": null, "0": 1, "-1": 0}, "capture_of_a_carrier": {"charge_before": -1, "captures": "hole", "zero_phonon_line_eV": 1.99, "relaxation_energy_eV": 0.9, "mean_phonon_energy_meV": 29, "huang_rhys_factor": 31.3, "classical_barrier_to_nonradiative_capture_eV": 0.33, "emission_peak_if_radiative_eV": 1.09, "emission_width_at_300_K_eV": 0.53}}, "ground_state": {"method": "r²SCAN", "program": "our DFT code", "energy_above_hull_meV_per_atom": 21, "magnetic_order": "none"}, "notes_on_the_results": {"notes": ["Aligned by the mean electrostatic potential, HSE06's valence-band top lies 0.52 eV below r²SCAN's, and its conduction-band bottom 0.12 eV above r²SCAN's, whose gap is 2.21 eV with the supercell's settings. Unless it is said below, a deep level stays put while those edges move, so its depth changes by that edge's shift.", "The formation energies and levels are from single points in our DFT code with r²SCAN, at the same k-point, on the structures that VASP relaxed: the perfect cell's and the defect's at charges of +3, +2, +1, 0 and −1. The elements' energies are our DFT code's too, as the chemical potentials are. The structures, the spins, the orbitals that decide which states count and the relaxation that follows a capture are VASP's. So are r²SCAN's own gap and band edges above, and the energy by which the perfect crystal traps a carrier, which therefore compares only roughly with the energies here.", "At a charge of −1, it has 3 Ca at 2.46 Å and 3 Sr at 2.55 Å, where N had 3 Ca at 2.42 Å and 3 Sr at 2.54 Å. At a charge of 0, with one unpaired electron and 68% of the atoms' spin on one C, it has 3 Ca at 2.49 to 2.52 Å and 3 Sr at 2.57 to 2.63 Å, where N had 3 Ca at 2.42 Å and 3 Sr at 2.54 Å. At a charge of +1, with two unpaired electrons and 69% of the atoms' spin on one C, it has 3 Ca at 2.58 Å and 3 Sr at 2.67 Å, where N had 3 Ca at 2.42 Å and 3 Sr at 2.54 Å. At a charge of +2, with three unpaired electrons and 63% of the atoms' spin on one C, it has 3 Ca at 2.63 Å and 3 Sr at 2.72 Å, where N had 3 Ca at 2.42 Å and 3 Sr at 2.54 Å.", "These energies put the crystal 21 meV per atom above its competing phases of other formulas, which is within the functional's error, so it is taken as level with them, which narrows the chemical potentials' range or fixes them.", "At a charge of −1 the defect can capture a hole from the valence-band top, which frees 1.99 eV. The atoms then move, by 1.5 amu^½ Å in mass-weighted distance, and give 0.90 eV to phonons, so the emission peaks at 1.09 eV. Of that relaxation, 0.39 eV is the correction for the cell's size, mostly for the ions' polarisation beyond it. The motion and its forces are only those within the cell. By the forces that set off that motion, the phonons' mean energy is 29 meV, and so the Huang–Rhys factor is 31. That makes the band 0.38 eV wide at half its height in the cold, and 0.53 eV at 300 K. The two states' parabolas cross 0.33 eV up, which is the classical barrier to capture without light. Any error in HSE06's gap passes into these energies. Stiff modes rule the phonons' mean energy, so the Huang–Rhys factor is a lower bound. The hole is taken from its band's edge, though by this method it first traps itself in this crystal, by 0.49 eV, which would lower the zero-phonon line by as much. In our tests in GaN, this method's emission peaks were 0.15 to 0.9 eV too low.", "At a charge of +2, but for the move of the valence-band top to HSE06's, holes are bound hardly more deeply than in the perfect crystal, if at all, and may lie on the host. So that charge isn't counted. Whether a charge more positive than +1 is stable isn't known, since that turns on an energy that this method can't give.", "With two or more holes, this defect may have a lower structure than the search found, since the atoms around it can then bond or move in more ways than were tried. So the values that this is likeliest to change aren't given, and the others are for the structures that were found."]}, "run_times": {"this_property": ["Our DFT code, r²SCAN single point (4 atoms, 196 k-points): 6 s on 4 vCPUs (Intel Xeon).", "Our DFT code, HSE06 single point with band energies (4 atoms, 196 k-points, bands at 2 k-points): 16 s on 16 vCPUs (AMD EPYC).", "Our DFT code, r²SCAN single point with band energies (4 atoms, 256 k-points, bands at 4 k-points): 6 s on 4 vCPUs (Intel Xeon).", "Our DFT code, r²SCAN DFPT Γ-point phonons, permittivity and Born charges with their ground state (4 atoms, 242 k-points, further k-points of its own for the field's response): 27 s on 4 vCPUs (Intel Xeon).", "pydefect, finite-size charge corrections, 18 runs: 1 to 2 s each on 4 vCPUs, summing to 29 s.", "Our DFT code, r²SCAN single point, 6 runs (48 atoms, 1 k-point): from 38 s (charged cell) to 1.8 min (spin-polarised, charged cell) on 4 vCPUs (Intel Xeon), summing to 7.3 min.", "Its runs, timed or not, include those on the perfect crystal, and any on an element, but not those behind its hull of competing phases."]}}